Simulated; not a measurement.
{"film": "amorphous In–Ga oxide (In:Ga = 1:1)", "defect": "one H in an oxygen vacancy", "method": "Plane-wave PAW DFT in VASP 6.6.1, with the potentials In_d, Ga_d_GW, Zn, O and H, at 450 eV, in a periodic amorphous cell of about 72 metal atoms, made self-consistent at the one k-point (¼, ¼, ¼). Each run begins with a rough one in PBEsol, which in a charged cell gives a BRMIX warning, as it starts from neutral atoms. Every run is a single point at a structure that r²SCAN relaxed in our DFT code, in a cell that a learned potential had quenched. A defect's structure is a minimum from a search about one site. It needn't be the lowest there, nor its charge the stable one. The cell has one defect for about 100 O, and a uniform background cancels any charge. Its O are matched to the perfect film's by the least movement, which also names any vacant site, and a distance from the defect is from the nearest of that site and its H. r²SCAN and LAK are meta-GGAs, and HSE06 is a screened hybrid. A quadrupole coupling, as NMR sees it, is C_Q = eQV_zz/h, where V_zz is the largest principal value in size of the electric field gradient at the nucleus, with the atoms at rest and no spin. η is that tensor's asymmetry, from 0 to 1, and near 1 the sign of C_Q means little. Q is 2.85783 for ²H, −25.58 for ¹⁷O, 772 for ¹¹⁵In, 107 for ⁷¹Ga and 122 for ⁶⁷Zn, in mb (Pyykkö, Mol. Phys. 116, 1328, 2018), the last good to 8%. The cores are frozen, so their polarisation is left out. The atoms described are any H, any hydroxyl's O, the nearest metal to any H on metal and, where electrons are trapped, the nearby metal or pair of metals whose spheres gain most s electrons in r²SCAN. Beside an H, those must also match the metals that hold the electrons in our DFT code. If that leaves no O or no metal, the most changed one is added, which is that within 4 Å whose 1s level the defect moves most, up or down. In, Ga and Zn count as bonded to O within 2.65, 2.35 and 2.5 Å, and to H within 2.45, 2.2 and 2.25, and H to O within 1.3.", "film's_making": "The film is modelled by 8 cubic, periodic and stoichiometric cells of 180 atoms, with no surface and no hydrogen of their own. A learned potential cooled each from a melt, at 10 K/ps from 1,900 to 700 K, at no pressure. r²SCAN relaxed the cells to zero pressure, though a cube keeps a shear stress of about 1 GPa, and aged them: it put a vacancy (neutral, and +2) or a proton at each O, or a hydride beside each metal atom, relaxed, undid that and relaxed again, and kept any form that was over 0.04 eV lower with no O–O or metal–metal bond. A wider search can still find lower ones. A sputtered or ALD film isn't made so, and its structure may differ.", "known_errors": "Against PySCF's r²SCAN with all electrons in 11 small molecules, the gradients at In, Ga and Zn were on average 10 to 12% too small with the usual potentials, and 2 to 4% with semicore ones, which free the next s and p shells. With either they were about 4% too small at O, and 3% too large at H. In four cells of amorphous InGaZnO₄, semicore potentials raised In's by 10%, Ga's by 9% and Zn's by 4%. No value here is corrected for that. In five defects' cells with the usual potentials, a cutoff of 600 eV or four k-points moved an element's in r²SCAN by under 1% on average. No larger cell was tried, and no second code has repeated a film.", "lab_check": "Against seven measured couplings of Zn, Ga and O in crystalline oxides and hydroxides, r²SCAN's median miss was 20%, which misses our bar of 15%, LAK's 20% and HSE06's 18%. r²SCAN's were 20 to 26% too small at three Ga, 43% at the one Zn, and up to 17% too large at three O. With semicore potentials, which we tried afterwards, its median miss was 18%. We found none at In or H, or in a film.", "series": "Quadrupole couplings: single H atoms in oxygen vacancies in amorphous In–Ga oxide (In:Ga = 1:1)", "cell": {"name": "cell 2, site 102, from a later search", "atoms_with_no_defect": "In36 Ga36 O108", "side_Å": 13.21, "film's_density_g/cm³": 6.02}, "charge": "−1", "hydrogen_is": "H on metal", "metals_about_the_vacant_site_in_the_perfect_film": "In3Ga", "atoms_within_4_Å_of_the_defect_or_described_below,_by_their_numbers_in_this_cell,_xyz_in_Å": "the vacant site: -0.76 0.75 -0.79; H 179: 0.00 0.00 0.00; Ga 38: -1.98 1.10 -1.93; In 22: 1.68 0.12 0.72; In 25: -0.16 2.65 -0.70; In 28: -0.41 -1.63 -1.09; O 157: -1.61 -1.42 0.91; O 110: -2.00 -0.73 -2.17; O 122: 1.75 -1.38 -1.03; O 121: -1.01 2.22 1.22; In 33: -2.36 0.61 1.42; O 82: -3.47 0.99 -0.30; O 151: 1.92 2.06 0.01; O 171: 0.92 0.31 -3.03; O 83: 1.06 -0.24 2.69; O 97: -1.37 1.87 -3.74; In 5: -0.46 -1.68 2.76; O 92: 0.88 3.31 -2.42; Ga 53: 0.55 2.07 -3.79; O 127: -1.94 3.91 -1.85; O 167: -3.58 1.96 -2.61; O 174: 3.35 -1.07 0.97; O 109: -1.48 0.27 3.35; O 114: -0.78 -3.70 -0.81; In 15: -3.80 3.19 -0.86; In 19: 2.93 -0.28 -2.70", "about_this_form": ["This form is a minimum in r²SCAN, but not in HSE06. Relaxing it in HSE06 in our DFT code led to another structure, with a move of 0.5 Å and a formation energy about 0.1 eV lower. All values here, HSE06's included, are at r²SCAN's structure.", "A wider search in r²SCAN has since found a lower form at this site and charge.", "In r²SCAN this form's highest filled level lies over the conduction edge or within 0.3 eV of it, so in a larger cell the band may take its electrons.", "The perfect film here is a lower form of the cell, to which the search for this defect led.", "Its H is bonded as at charge +1, and metals nearby trap the two further electrons. Except in Ga-rich films with no In, such forms nearly always lie over their site's form at +1 in HSE06, even with the Fermi level at the conduction edge."], "nuclei": [{"nucleus": "²H of atom 179", "is": "an H on metal", "neighbours_(and_how_many_O_each_metal_has)": "In at 1.83 Å (4 O), In at 2.01 Å (5 O); nearest O at 2.33 and 2.46 Å", "C_Q_MHz": {"r²SCAN": 0.045, "LAK": 0.047, "HSE06": 0.047}, "η": {"r²SCAN": 0.55, "LAK": 0.55, "HSE06": 0.53}}, {"nucleus": "¹⁷O of atom 127", "is": "the most changed O within 4 Å", "neighbours_(and_how_many_O_each_metal_has)": "Ga at 1.97 Å (6 O), In at 2.14 Å (6 O), In at 2.23 Å (6 O), In at 2.47 Å (5 O)", "from_the_defect_Å": 3.54, "in_the_perfect_film": "Ga at 2.13 Å (6 O), In at 2.19 Å (6 O), In at 2.24 Å (5 O), In at 2.36 Å (6 O)", "moved_from_there_Å": 0.43, "in_the_perfect_film_in_r²SCAN": {"C_Q_MHz": 1.69, "η": 0.53}, "C_Q_MHz": {"r²SCAN": 2.85, "LAK": 2.84, "HSE06": 3.09}, "η": {"r²SCAN": 0.93, "LAK": 0.89, "HSE06": 0.89}}, {"nucleus": "¹¹⁵In of atom 22", "is": "the nearest metal to an H on metal", "neighbours": "O at 2.07, 2.08, 2.09 and 2.31 Å; H at 1.83 Å; nearest metal In at 3.28 Å", "from_the_defect_Å": 1.83, "in_the_perfect_film": "O at 2.04, 2.04, 2.07 and 2.09 Å; nearest metal Ga at 3.24 Å", "moved_from_there_Å": 0.12, "in_the_perfect_film_in_r²SCAN": {"C_Q_MHz": 254, "η": 0.41}, "C_Q_MHz": {"r²SCAN": -192, "LAK": -193, "HSE06": -196}, "η": {"r²SCAN": 0.87, "LAK": 0.84, "HSE06": 0.89}}, {"nucleus": "⁷¹Ga of atom 38", "is": "a metal with a share of the trapped electrons", "neighbours": "O at 1.84, 1.94, 2.06 and 2.21 Å; nearest metal In at 2.69 Å", "from_the_defect_Å": 1.7, "in_the_perfect_film": "O at 1.82, 1.88, 1.90, 2.00 and 2.08 Å; nearest metal Ga at 2.99 Å", "moved_from_there_Å": 0.29, "s_electrons_gained_in_r²SCAN": 0.14, "in_the_perfect_film_in_r²SCAN": {"C_Q_MHz": -16.5, "η": 0.6}, "C_Q_MHz": {"r²SCAN": 20.9, "LAK": 22.4, "HSE06": 22.2}, "η": {"r²SCAN": 0.81, "LAK": 0.89, "HSE06": 0.85}}, {"nucleus": "¹¹⁵In of atom 25", "is": "a metal with a share of the trapped electrons", "neighbours": "O at 2.11, 2.14, 2.28, 2.29 and 2.47 Å; nearest metal Ga at 2.69 Å", "from_the_defect_Å": 2.0, "in_the_perfect_film": "O at 2.09, 2.09, 2.14, 2.21, 2.23 and 2.36 Å; nearest metal Ga at 3.18 Å", "moved_from_there_Å": 0.22, "s_electrons_gained_in_r²SCAN": 0.09, "in_the_perfect_film_in_r²SCAN": {"C_Q_MHz": -268, "η": 0.64}, "C_Q_MHz": {"r²SCAN": 299, "LAK": 307, "HSE06": 321}, "η": {"r²SCAN": 0.6, "LAK": 0.53, "HSE06": 0.58}}], "other_atoms_within_4_Å": {"columns": "the atom (and its neighbours), its distance from the defect in Å, C_Q in MHz in the perfect film in r²SCAN, the same here in r²SCAN, LAK and HSE06, and η here in r²SCAN", "rows": ["In 28 (5 O and 1 H, was 6 O) 2.01 -185 114 115 121 0.23", "O 157 (In3Ga) 2.33 -1.81 -1.65 -1.60 -1.70 0.58", "O 110 (In2Ga) 2.37 4.10 5.22 4.88 5.42 0.38", "O 122 (In3Ga, was In2Ga) 2.46 5.03 2.80 2.69 2.87 0.27", "O 121 (In3) 2.50 4.09 5.42 4.97 5.71 0.41", "In 33 (6 O) 2.73 -161 -196 -196 -206 0.53", "O 82 (In3Ga) 2.76 2.14 2.87 2.79 3.13 0.58", "O 151 (In2Ga) 2.82 5.67 5.03 4.62 5.30 0.82", "O 171 (InGa2) 2.84 4.42 4.24 4.05 4.41 0.33", "O 83 (In2Ga) 2.90 5.21 4.95 4.68 5.17 0.14", "O 97 (InGa3) 3.21 2.20 -2.76 -2.65 -2.85 0.60", "In 5 (5 O) 3.27 209 194 189 203 0.96", "O 92 (InGa2) 3.45 5.09 4.77 -4.44 4.90 0.93", "Ga 53 (5 O) 3.53 17.7 -20.3 -20.5 -20.9 0.84", "O 167 (In2Ga2) 3.56 2.16 1.94 1.86 -2.07 1.00", "O 174 (In3, was In3Ga) 3.65 1.44 3.05 2.92 3.23 0.26", "O 109 (In3Ga) 3.67 3.56 4.03 3.83 4.22 0.32", "O 114 (In2Ga) 3.86 4.57 4.65 4.28 4.90 0.32", "In 15 (6 O) 3.90 -225 -199 -197 -208 0.92", "In 19 (6 O, was 5 O) 3.99 -426 -283 -281 -301 0.73"]}, "run_times": ["r²SCAN ground state, with core levels and field gradients, in VASP, 2 runs (180 atoms): 467 to 530 s each on 16 vCPUs (Intel Xeon).", "LAK ground state, with core levels and field gradients, in VASP (180 atoms): 808 s on 16 vCPUs (Intel Xeon).", "HSE06 ground state, with core levels and field gradients, in VASP (180 atoms): 3,025 s on 16 vCPUs (AMD EPYC)."]}